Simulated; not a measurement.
{"formula": "C9H10N2O5", "space_group": "P-1", "property": "band gap", "method": {"name": "HSE06, without phonons or spin–orbit coupling, but for the values that name the coupling", "program": "dft", "known_error": "In our tests on crystals of molecules or rare-gas atoms, HSE06's gap was 2 to 4.6 eV narrower than our G₀W₀'s and 3.8 narrower than one measured band gap, though 0.3 above one edge of absorption."}, "notes": ["Coordinates of k are in the reciprocal axes of the conventional cell."], "values": {"band_gap_eV": 4.58, "gap_type": "indirect", "valence_top_at": "zone-boundary point k = (0.5, 0.5, 0.5)", "conduction_bottom_at": "zone-boundary point k = (0.5, 0, 0)", "least_direct_gap_eV": 4.63, "least_direct_gap_at": "zone-boundary point k = (0.5, 0, 0)", "band_gap_with_spin_orbit_eV": 4.58}, "structure": {"cell": {"a": 5.054, "b": 7.447, "c": 12.919, "alpha": 75.28, "beta": 82.43, "gamma": 78.27}, "sites": [["C", "2i", 0.0107, 0.3268, 0.4282], ["C", "2i", 0.0337, 0.2494, 0.0629], ["C", "2i", 0.0416, 0.7941, 0.4626], ["C", "2i", 0.0695, 0.1037, 0.1674], ["C", "2i", 0.1038, 0.556, 0.2323], ["C", "2i", 0.1382, 0.4177, 0.704], ["C", "2i", 0.2578, 0.2862, 0.3696], ["C", "2i", 0.2663, 0.2262, 0.9792], ["C", "2i", 0.3045, 0.4041, 0.2694], ["H", "2i", -0.0154, 0.6136, 0.9184], ["H", "2i", 0.1203, 0.9735, 0.6893], ["H", "2i", 0.1579, 0.7553, 0.9659], ["H", "2i", 0.1388, 0.6539, 0.1564], ["H", "2i", 0.2996, 0.3012, 0.732], ["H", "2i", 0.3189, 0.8379, 0.3366], ["H", "2i", 0.4074, 0.1661, 0.4034], ["H", "2i", 0.4301, 0.6524, 0.4452], ["H", "2i", 0.4362, 0.0605, 0.889], ["H", "2i", 0.4941, 0.3786, 0.2212], ["O", "2i", 0.1451, 0.0797, 0.5779], ["O", "2i", 0.1451, 0.884, 0.7656], ["O", "2i", 0.265, 0.0823, 0.9359], ["O", "2i", 0.2809, 0.9904, 0.1887], ["O", "2i", 0.4357, 0.3274, 0.9538], ["N", "2i", 0.1861, 0.5284, 0.6074], ["N", "2i", 0.2858, 0.7607, 0.4126]], "relaxed_in": "r²SCAN+rVV10", "starting_structure": "a measured one from the Crystallography Open Database"}, "ground_state": {"method": "r²SCAN+rVV10", "program": "dft", "energy_above_hull_meV_per_atom": 172, "band_gap_eV": 3.59, "magnetic_order": "none"}, "notes_on_the_results": {"notes": ["Spin–orbit coupling doesn't change the gap in r²SCAN on this structure, and so is taken not to change HSE06's.", "The remaining notes are on the crystal's structure and ground state.", "Its volume ends 6% smaller than in the measured structure from which it began. The calculation leaves out thermal and zero-point expansion."]}, "run_times": {"this_property": ["HSE06 single point with band energies (52 atoms, 16 k-points, bands at 6 k-points): 30 s on 16 vCPUs (AMD EPYC).", "r²SCAN single point, 2 runs (52 atoms): 6 s (24 k-points) and 17 s (100 k-points) on 16 vCPUs (AMD EPYC).", "r²SCAN single point with band energies, 3 runs (52 atoms, 24 k-points): from 7 s (bands at 30 k-points) to 23 s (bands at 110 k-points) on 16 vCPUs (AMD EPYC), summing to 43 s.", "r²SCAN+SOC single point with band energies (52 atoms, 24 k-points, with a search for the band edges over many further k-points): 19 s on 16 vCPUs (AMD EPYC).", "Together these used 31 vCPU-minutes.", "Of these, the runs added for a study of the band edges with spin–orbit coupling (methods run: r²SCAN, r²SCAN+SOC) used 23 vCPU-minutes.", "A calculation may also rest on runs that weren't added for it."]}}